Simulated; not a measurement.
{"formula": "Bi12TiO20", "space_group": "I23", "property": "the elastic constants, and the bulk, shear and Young's moduli", "method": {"name": "small strains, starting from the crystal as relaxed in r²SCAN", "program": "VASP 6.6.1", "run_in": "r²SCAN", "as_run": ["VASP strained the relaxed crystal, in r²SCAN."], "in_general": "The cell is strained slightly along each independent direction, its atoms are relaxed, and the elastic constants are read from the stresses, in the ground state's own method and magnetic order. The moduli are Hill's means for a dense polycrystal at 0 K. They say how a perfect crystal gives at first, and nothing of when it yields or breaks. Our DFT code, VASP or ABINIT gives the forces and stresses, and our own scripts fit the constants to them. Outside our DFT code they also relax the atoms, and they correct VASP's stress for its cutoff."}, "notes": ["VASP strained the relaxed crystal, in r²SCAN."], "values": {"bulk_modulus_in_GPa": 61, "shear_modulus_in_GPa": 32, "Young's_modulus_in_GPa": 81}, "structure": {"cell": {"a": 10.221}, "sites": [["Bi", "24f", 0.0157, 0.177, 0.3188], ["Ti", "2a", 0, 0, 0], ["O", "8c", 0.1933, 0.1933, 0.1933], ["O", "8c", 0.3968, 0.3968, 0.3968], ["O", "24f", 0.0124, 0.3669, 0.7482]], "relaxed_in": "r²SCAN", "starting_structure": "a calculated one from the Materials Project"}, "notes_on_the_results": {"notes": ["Elastic constants in GPa (atoms relaxed under strains of about 1%): C₁₁ = 126, C₁₂ = 28.5, C₄₄ = 23.6.", "A polycrystal, by Hill's mean: bulk modulus 61.2 GPa, shear modulus 31.7 GPa, Young's modulus 81.2 GPa, Poisson's ratio 0.28."]}, "run_times": {"this_calculation": ["The learned potential PET-OMat, finite-difference Hessian to precondition DFT's relaxation, 3 runs (33 atoms): 10 to 12 s each on 4 vCPUs (AMD EPYC), summing to 33 s.", "VASP, r²SCAN relaxation in a fixed cell for the elastic constants, 3 runs (33 atoms, 32 k-points): from 6.2 min (2 steps) to 65 min (5 steps) on 16 vCPUs (AMD EPYC), summing to 2.3 h.", "Together these used 36 vCPU-hours."]}}